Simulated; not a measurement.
{"formula": "AuSb2Xe2F12", "space_group": "P-1", "property": "band gap and magnetic moments under pressure", "method": {"name": "r²SCAN+rVV10, from cells of slightly less and more volume with the shape and atoms relaxed, at 0 K", "program": "dft", "known_error": "In our tests of r²SCAN on nine mostly stiff crystals without moments, the gap's dE/d ln V was on average 1.0 eV from the measured one and its dE/dP 7 meV per GPa, though a soft crystal's error per GPa can be many times that, and those tests say nothing of a magnet's slopes."}, "notes": ["Its molecules, chains or layers are only weakly bound to one another, so the modulus, and any slope per GPa, is rough.", "The slopes leave out spin–orbit coupling, which can change them.", "The remaining notes are on the crystal's structure and ground state.", "Without a U, the gap in r²SCAN+rVV10 of a compound with moments on an open d shell can be several times too narrow.", "r²SCAN+rVV10 can choose the wrong magnetic order, or give one to a crystal that really has none."], "caution": "Some of these results are doubtful; see the notes after them.", "values": {"gap_slope_with_pressure_meV_per_GPa": -16.9, "gap_slope_with_log_volume_eV": 0.28, "least_direct_gap_slope_with_log_volume_eV": 0.17, "log_moment_slope_with_log_volume": 0.1, "hydrostatic_bulk_modulus_GPa": 16.3}, "structure": {"cell": {"a": 5.111, "b": 7.622, "c": 7.81, "alpha": 93.03, "beta": 89.8, "gamma": 100.1}, "sites": [["Au", "1a", 0, 0, 0], ["Sb", "2i", 0.4495, 0.6965, 0.7503], ["Xe", "2i", 0.0561, 0.7994, 0.2724], ["F", "2i", 0.1405, 0.6531, 0.8851], ["F", "2i", 0.2215, 0.2347, 0.3573], ["F", "2i", 0.277, 0.5844, 0.5517], ["F", "2i", 0.3776, 0.1726, 0.0385], ["F", "2i", 0.3584, 0.9189, 0.7014], ["F", "2i", 0.4493, 0.5132, 0.1804]], "relaxed_in": "r²SCAN+rVV10", "starting_structure": "a calculated one from the Materials Project"}, "ground_state": {"method": "r²SCAN+rVV10", "program": "dft", "energy_above_hull_meV_per_atom": 0, "band_gap_eV": 1.04, "band_gap_with_spin_orbit_eV": 0.98, "magnetic_order": "antiferromagnetic"}, "notes_on_the_results": {"notes": ["With 2% less and more volume (steps of 0.02 in ln V), and the shape and atoms relaxed, in the same magnetic order, the pressure changes by +0.35 and −0.30 GPa, which is a bulk modulus of 16.3 GPa. Each 1% of volume changes a by 0.46%, b by 0.16% and c by 0.37%, and the angles too.", "The r²SCAN+rVV10 gap changes by −6 meV when squeezed and by +6 meV when stretched, so dE/d ln V is 0.28 eV and dE/dP is −16.9 meV per GPa.", "The least direct gap changes by −3 meV when squeezed and by +3 meV when stretched, so its dE/d ln V is 0.17 eV and its dE/dP is −10.4 meV per GPa.", "The integral of the spin density's size, which is 0.07 μB per atom, changes by −0.22% when squeezed and by +0.17% when stretched, so d ln m/d ln V is 0.10.", "A slope of under 1 eV in the volume is within the method's error, so even its sign is unsure.", "The remaining notes are on the crystal's structure and ground state.", "The crystal's relaxation moved far from the starting structure."]}, "run_times": {"this_property": ["r²SCAN+rVV10 relaxation in a fixed cell, 11 runs (34 atoms, 80 k-points, spin-polarised): from 36 s (1 step) to 4.5 min (5 steps) on 16 vCPUs, summing to 27 min.", "r²SCAN+rVV10 single point with band energies, 3 runs (34 atoms, 80 k-points, spin-polarised): from 39 s (bands at 66 k-points) to 1.7 min (bands at 63 k-points) on 16 vCPUs, summing to 3.9 min.", "Together these used 8.2 vCPU-hours."]}}